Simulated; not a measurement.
{"title": "A matched pair for the selective deposition of HfO₂: HfCpCl₃, with no inhibitor, on Cu(111) and on Al₂O₃", "precursor": "HfCpCl₃ [trichloro(cyclopentadienyl)hafnium]", "series": ["Selective deposition: each precursor, with no inhibitor, on two surfaces. The first is bare Cu(111), and the second is amorphous Al₂O₃ with 7.2 OH per nm²", "Selective deposition: HfCpCl₃ [trichloro(cyclopentadienyl)hafnium], with no inhibitor, on two surfaces. The first is bare Cu(111), and the second is each member in turn"], "method": "Plane-wave PAW DFT, on periodic slabs. Learned potentials quenched any glass and proposed the poses and paths, and r²SCAN+rVV10 refined the lowest, so it gives the structures, bond lengths and charges. The other functionals' energies are single points on those structures, with hybrids only where the slab has a gap. A lower pose or path may exist, and only a few sorts of first reaction were searched.", "known_errors": "Such calculations failed our test of whether they predict a measured selectivity. A kinetic rule, which we fixed beforehand, turned their energies into a call of growth on one surface, on the other, or with no selectivity. It was right for 22 of 50 published cases (44%), where always saying “no selectivity” is right for 25. Of the 25 selective cases it got 6 and had 3 backwards, and it called 9 of the other 25 selective. Where all the functionals agreed it was right for 19 of 38. On 24 further cases it got 11, as does that same guess. This tests the slabs, the energies and that rule together, and says nothing of any one energy's accuracy. The simpler comparisons of rates that are given here weren't tested themselves, and neither they nor the methods' agreement should be read as a forecast of whether or where a film grows. Each surface is one small, ideal patch, which is taken to stay as it is. A rate is that of the most reactive site that was found, however scarce, so a face with few such sites can seem as reactive as one with many. Steps, grain boundaries, dirt, later reactions, the precursor's decomposition in the gas and the growth of nuclei are left out, so a ratio of first steps' rates isn't a film's selectivity. This method's transition states missed our check against measurements: r²SCAN+rVV10 put 18 of 19, mostly of small molecules on silicon and metals, lower against the gas than experiments do, and was off by 0.38 eV on average (76% of their mean size, or 3.7 decades in a rate at 250 °C), and rev-vdW-DF2 by 0.30 eV (59%). A second check judged r²SCAN+rVV10's mean errors by pass marks that we fixed beforehand. Its measurements are mostly of small molecules, and its desorptions mostly of weakly bound ones, near 200 K. The 55 free-energy barriers to desorption from metals were 22% off, mostly too high, which passes, but is no better than guessing one value for all (rev-vdW-DF2 was 30% off, mostly too low, and misses). Without Au and Ag r²SCAN+rVV10's error is 32%, which would miss. The 31 on bare oxides and graphite were 18% off, which passes (rev-vdW-DF2 was 29% off, and misses). The 20 prefactors of desorption were 1.5 decades off, mostly too high, which only just passes, but is no better than guessing one value for all. The 16 free-energy barriers to a first reaction on metals were 26% off, mostly too low, which misses (rev-vdW-DF2 was 26% off, mostly too low, and misses). The 14 free-energy barriers to a layer's decomposition on metals were 51% off, mostly too high, which misses, and is no better than guessing one value for all (rev-vdW-DF2 was 50% off, and misses). The worst was four times too high, in a perfect layer that left its fragments no free site, and 3 more layers gave no value. The 10 chances that a precursor reacts at a collision were 4.2 decades off, too high in 8, which misses, and is no better than guessing one value for all (rev-vdW-DF2 was 4.0 decades off, too high in 8, and misses). About half of those references are our estimates from the dose that saturates a face, whereas the calculation is for its best site. The 12 chances that H₂ or CH₄ reacts at a collision with a metal were 1.6 decades off, too high in 12, which passes (rev-vdW-DF2 was 1.0 decades off, too high in 10, and passes). The 43 full layers' densities were 27% off, which misses. On metals the outcome was right for 42 of 43 molecules that react on heating, and 18 of 27 that leave whole, which misses. Another 5 of its slowest cases hadn't ended. No rate was checked for a precursor of Mo, Ru or Hf, on a native oxide, or for any precursor on a layer. The Al₂O₃ slab isn't in its lowest form. The values here count from the slab as it was prepared, unless they say otherwise.", "definitions": "Energies are electronic ones, in eV, with no zero-point term. A binding energy, a top and a reaction energy count from the surface and the molecule apart, and are negative where they lie lower. A reaction's top is its highest saddle, or what stands in for one, and its products may lie higher still. Its barrier is that top above the whole molecule's bound state, as it's given. No barrier was searched between that state and the gas or a path's start, so the desorption barrier is taken as the binding's size. A reaction's values are those of the site where its path was followed, and its product may lie lower at another. A table of the fastest reaction's rates takes each method's own fastest at each temperature. A star marks what is bound to the surface, and ·H a molecule or ligand that has taken up a hydrogen.", "rates": {"about": "Rates are by transition-state theory, from each named method's energies on r²SCAN+rVV10's structures, with a value for each temperature. The spread is the range of the methods' logarithms. rev-vdW-DF2 and optB88-vdW are close kin, so their agreement shows little. Gases are ideal, with their translation, rigid rotation, symmetry number and spin. Calculated vibrations are r²SCAN+rVV10's harmonic ones, of the whole molecule and of the surface's light atoms that it engages. A small imaginary one counts as real, and any under 50 cm⁻¹ is raised to that. Estimated vibrations come from a rule of ours, which turns a gas's rigid motions into soft vibrations and is fitted to calculated ones, so their prefactors are only typical ones. On 919 calculated states, most of them outside that fit, it misses the free energy's thermal part by 12% on average (about 13-fold in a rate at 280 °C), and by far more with bulky ligands, so it's shifted to match a like calculated state where there is one. Every site is taken to cover 0.2 nm², to match the calculated one, to ignore its neighbours and to trap each molecule that strikes it while it's empty. Desorption follows from that by detailed balance. “At once” marks a constant over kT/h, about 10¹³ s⁻¹, where this theory fails and no spread is given. A reaction's rate is how fast an unreacted site is converted for good, if that were its only reaction. A product can fall back until its by-product leaves, or until a further step uses it up, which is assumed to take a second. Only the time that a site spends unreacted is counted, so a rate can exceed that step's. The rate includes the wait for a molecule, so it can't exceed the collisions, and methods that all reach that limit may still differ on the barrier. Tunnelling, other conformers and a weakly bound molecule's free gliding are left out, so the spread isn't the whole error. These are single steps on an ideal face, and not rates of growth.", "celsius": [150, 250, 350], "pressures_Pa": {"precursor": 10}}, "surfaces": {"Cu(111)": {"is": "bare Cu(111)", "work_function_eV": {"r²SCAN+rVV10": 4.93}}, "Al₂O₃": {"is": "amorphous Al₂O₃ with 7.2 OH per nm²", "note": "This is one patch of 1.1 nm² of one glass, whose sites differ from each other and from other patches'.", "slab's_band_edges_from_the_vacuum_eV": {"r²SCAN+rVV10": {"highest_filled": -6.72, "lowest_empty": -2.14}, "HSE06-D3(BJ)": {"highest_filled": -7.6, "lowest_empty": -1.92}}}}, "precursor_on_the_clean_surfaces": {"Cu(111)": {"cell": "0.88 nm², 64 atoms before the gas, 4×4 k-points and 510 eV", "whole_molecule": {"held_by": "2 bonds between its Hf and the face's Cu and 4 bonds between its Cl and the face's Cu", "shortest_distances_Å": {"its Hf to the face's Cu": 2.65, "its Cl to the face's Cu": 2.46}, "its_most_stretched_bond": "Hf–Cl, by 10%", "bader_charge_of_the_bound_molecule_e": -0.16, "binding_energy_eV": {"r²SCAN+rVV10": -1.17, "rev-vdW-DF2": -0.66, "optB88-vdW": -0.73, "spread": "0.51 eV (44%)"}, "vibrations": "calculated", "desorption": {"log10_prefactor_per_second_at_250_C": 17.7, "log10_rate_constant_per_second": {"r²SCAN+rVV10": [5.0, 7.5, 9.1], "rev-vdW-DF2": [11.0, 12.3, "at once"], "optB88-vdW": [10.2, 11.7, 12.6], "spread": [6.0, 4.8, null]}}}, "fastest_reaction_by_r²SCAN+rVV10_at_250_C": {"equation": "HfCpCl₃ → Hf(C₅H₅)Cl₂* + Cl*", "doubts": ["Some of these results are doubtful; see the notes after them."], "sort": "scission of its Hf–Cl bond", "lengths_at_its_top_Å": {"Hf–Cl, parting": 2.96}, "bader_charge_of_the_gas's_atoms_at_its_end_e": -0.2, "barrier_eV": {"r²SCAN+rVV10": 0.08, "rev-vdW-DF2": 0.09, "optB88-vdW": 0.09, "spread": "0.01 eV"}, "top_eV": {"r²SCAN+rVV10": -1.09, "rev-vdW-DF2": -0.57, "optB88-vdW": -0.64, "spread": "0.52 eV (48%)"}, "reaction_energy_eV": {"r²SCAN+rVV10": -1.33, "rev-vdW-DF2": -0.76, "optB88-vdW": -0.83, "spread": "0.57 eV (43%)"}, "vibrations": "calculated", "log10_prefactor_per_second_at_250_C": 12.6, "notes_on_the_results": {"doubts": ["By r²SCAN+rVV10 at 250 °C its product mostly falls back, so its rate rests on the assumed further step, and would be higher if that is quicker, as when its parts move apart on the metal or one of them desorbs."]}}, "log10_rate_of_the_fastest_reaction_per_site_per_second": {"r²SCAN+rVV10": [1.2, -1.6, -3.5], "rev-vdW-DF2": [-5.5, -7.1, -8.1], "optB88-vdW": [-4.8, -6.5, -7.6], "spread": [6.7, 5.5, 4.6]}, "other_reactions": [{"equation": "HfCpCl₃ → HfCl₃* + C₅H₅*", "r²SCAN+rVV10": {"top_eV": -0.15, "reaction_energy_eV": -1.06}, "notes_on_the_results": {"doubts": ["At 250 °C its product mostly falls back."]}}]}, "Al₂O₃": {"cell": "1.11 nm², 111 atoms before the gas, 1×1 k-points and 540 eV", "doubts": ["Some of these results are doubtful; see the notes after them."], "whole_molecule": {"held_by": "1 bond between its Hf and the face's O and 1 hydrogen bond between its Cl and the face's H", "shortest_distances_Å": {"its Hf to the face's O": 2.18, "its Cl to the face's H": 2.47}, "its_most_stretched_bond": "Hf–Cl, by 5%", "bader_charge_of_the_bound_molecule_e": -0.07, "binding_energy_eV": {"r²SCAN+rVV10": -1.87, "rev-vdW-DF2": -1.56, "optB88-vdW": -1.84, "HSE06-D3(BJ)": -2.05, "ωB97M-V": -2.04, "spread": "0.49 eV (26%)"}, "vibrations": "calculated", "desorption": {"log10_prefactor_per_second_at_250_C": 19.0, "log10_rate_constant_per_second": {"r²SCAN+rVV10": [-1.8, 2.2, 4.9], "rev-vdW-DF2": [2.0, 5.2, 7.4], "optB88-vdW": [-1.4, 2.5, 5.1], "HSE06-D3(BJ)": [-4.0, 0.4, 3.4], "ωB97M-V": [-3.8, 0.6, 3.5], "spread": [6.0, 4.8, 4.0]}}}, "fastest_reaction_by_r²SCAN+rVV10_at_250_C": {"equation": "O–H* + HfCpCl₃ → O–Hf(C₅H₅)Cl₂* + HCl", "sort": "exchange of its Cl with the face's O–H", "lengths_at_its_top_Å": {"O–H, parting": 1.31, "H–Cl, forming": 1.49, "Hf–O, forming": 1.96}, "barrier_eV": {"r²SCAN+rVV10": 0.95, "rev-vdW-DF2": 0.81, "optB88-vdW": 0.86, "HSE06-D3(BJ)": 1.02, "ωB97M-V": 1.16, "spread": "0.35 eV (37%)"}, "top_eV": {"r²SCAN+rVV10": -0.92, "rev-vdW-DF2": -0.74, "optB88-vdW": -0.98, "HSE06-D3(BJ)": -1.03, "ωB97M-V": -0.88, "spread": "0.29 eV (32%)"}, "reaction_energy_with_the_by_product_in_the_gas_eV": {"r²SCAN+rVV10": -0.65, "rev-vdW-DF2": -0.56, "optB88-vdW": -0.74, "HSE06-D3(BJ)": -0.81, "ωB97M-V": -0.72, "spread": "0.25 eV (38%)"}, "desorption_barrier_of_the_by_product_eV": {"r²SCAN+rVV10": 0.54, "rev-vdW-DF2": 0.48, "optB88-vdW": 0.54, "HSE06-D3(BJ)": 0.52, "ωB97M-V": 0.47, "spread": "0.07 eV (13%)"}, "vibrations": "calculated and estimated", "log10_prefactor_per_second_at_250_C": 13.5, "notes_on_the_results": {"doubts": ["A path with a saddle 0.13 eV lower was passed over, for its poorer product or its other stages."]}}, "log10_rate_of_the_fastest_reaction_per_site_per_second": {"r²SCAN+rVV10": [3.2, 4.1, 4.0], "rev-vdW-DF2": [4.1, 4.1, 3.9], "optB88-vdW": [4.0, 4.1, 4.1], "HSE06-D3(BJ)": [2.7, 4.0, 4.0], "ωB97M-V": [1.2, 3.4, 4.0], "spread": [2.9, 0.7, 0.2]}, "other_reactions": [{"equation": "HfCpCl₃ → Hf(C₅H₅)Cl₂* + Cl*, with one of the face's OH pulled off it and onto the Hf in the product's settled form", "doubts": ["Some of these results are doubtful; see the notes after them."], "r²SCAN+rVV10": {"top_eV": -0.98, "reaction_energy_eV": -1.46}, "notes_on_the_results": {"doubts": ["At 250 °C its product mostly falls back.", "Its saddle is very loose, or another motion's.", "Its reaction energy is that of a lower form of the product, to which no way was calculated."]}}, {"equation": "O–H* + HfCpCl₃ → O–HfCl₃* + CpH", "r²SCAN+rVV10": {"top_eV": -0.72, "reaction_energy_with_the_by_product_in_the_gas_eV": -0.59, "the_same_with_the_product_settled_to_a_lower_form_which_the_rates_do_not_use_eV": -1.32}}], "notes_on_the_results": {"doubts": ["One of the face's protons moved to, or well towards, another atom under the bound molecule. The binding includes that, and no barrier to it was searched for."]}}}, "comparison": {"about": "These are calculated steps on ideal slabs, and no forecast of whether or where a film grows, even where the methods agree. A rule that we built on such steps called 22 of 50 published cases of selective deposition rightly (44%), where always saying “no selectivity” gets 25. What follows comes from the same states as the rates above. The precursor's uptake is how often an empty site gains it for at least a second. Where the bound molecule stays that long, every collision is assumed to count, less any that a calculated saddle before that state turns back. Otherwise it's the collisions times the chance of its likeliest reaction that leaves its central atom there. It has a range where a product can fall back or carry that atom off, or where the whole molecule, if it ignored its neighbours, would fill most sites but leaves within a second, as the further step that uses that state up takes a second or no time. Where r²SCAN+rVV10 has a by-product leave within that second, its calculated exit is the further step, and gives no range.", "log10_of_the_precursor's_uptake_on_Cu(111)_over_that_on_Al₂O₃": {"r²SCAN+rVV10": ["-2.9 to 0.0", "-5.7 to 0.0", "-7.6 to 0.0"], "rev-vdW-DF2": ["-9.6 to -0.1", "-11.2 to -0.6", "-12.1 to -1.2"], "optB88-vdW": ["-8.9 to 0.0", "-10.6 to -0.3", "-11.7 to -0.8"], "spread": [6.7, 5.5, 4.5]}, "at_250_C": "By r²SCAN+rVV10, on Cu(111) the precursor is taken up by reacting (HfCpCl₃ → Hf(C₅H₅)Cl₂* + Cl*), at about 10^-2 s⁻¹, or at about 10^4 s⁻¹ if that product, which can fall back, is used up at once. On Al₂O₃ the precursor is taken up by reacting (O–H* + HfCpCl₃ → O–Hf(C₅H₅)Cl₂* + HCl), at about 10^4 s⁻¹. On Al₂O₃ part of that reaction's way has no calculated top, so the rate may be too high. Its calculated uptake is left undecided between the two by all 3 methods."}, "run_times": {"about": "Measured hours of all the calculations that this pair draws on, most of which other records share. A card is a GPU.", "programs": ["dft", "dft", "PET-MAD-S 1.6.0", "simple-dftd3 1.7"], "r²SCAN+rVV10": {"core_hours": 444.95}, "rev-vdW-DF2": {"core_hours": 19.18}, "optB88-vdW": {"core_hours": 21.98}, "HSE06-D3(BJ)": {"core_hours": 17.64, "card_hours": 0.01}, "ωB97M-V": {"core_hours": 74.18, "card_hours": 0.01}, "searches, and other runs": {"core_hours": 230.42, "card_hours": 0.11}}}